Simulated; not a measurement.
{"formula": "Tl2Ho2USe6", "space_group": "C2/m", "property": "orbital make-up of the electronic states", "method": {"name": "r²SCAN+rVV10, with Löwdin's projections of the states", "program": "our DFT code", "known_error": "In our tests on 61 crystals, our DFT code and VASP agreed within 0.05 eV on a centre and 1 point on a share nine times in ten, but another choice of orbitals often changes a share by 10 to 60% of itself, and typically moves a centre by 0.1 eV, or by 0.3 for an early metal's d and 0.7 for a metal's p."}, "notes": ["Our DFT code projects the states on free atoms' orbitals, made orthogonal by Löwdin's method, and our own script averages over energy, so counts and shares are approximate.", "A shell's centre is the mean energy of the middle 80% of its filled states, over all its element's atoms, and its marks are the means around their 10% and 90% points. Its count includes its share of the bonds, so a formally empty shell has one too.", "Energies are from the valence-band top, and states are counted down to −12 eV, or −17 for Tl 6s, Tl 6p, Ho 5d, U 6d and Se 4p. A shell may have gaps between its marks, so its centre is a mean and needn't be a level. Weight in a distant band can pull a mark far out, and the centre too.", "In reality the 5f states of U are much changed by spin–orbit coupling and by correlation, which are left out, so their figures are only a rough guide.", "The shares of the highest filled and the lowest empty state are means over any states that are degenerate with them. Those within 0.3 eV can differ, since a flatter band nearby can outweigh that state.", "The rest of the states lies in shells that aren't named, such as most elements' outer s, or in no orbital, as between the atoms. Most metals' empty p shells aren't projected on, so their neighbours' counts and shares take in part of that weight.", "The d shells of Ho and U are wide enough to take in part of the neighbours' states, so their weight in the filled states can be too high.", "These states are calculated without spin–orbit coupling, which would split Se 4p and Tl 6p.", "The remaining notes are on the crystal's structure and ground state.", "Ho is calculated as trivalent, with its 4f electrons held in the core, so their moment and levels are left out. Its PAW file is pslibrary's, regenerated with an added f projector that was set by agreement with VASP.", "A partly filled 5f shell has several states in r²SCAN, and a calculation can end in one that is up to 0.1 eV per atom above the lowest, with another gap and another ranking of the magnetic orders.", "The ground state's moments on uranium are the spins alone, without the orbital moments that spin–orbit coupling brings. The real moments on uranium, and their order, may be quite different, or they may vanish.", "r²SCAN puts the filled 5f levels of uranium too high and the empty ones too low, so the real gap may be much wider than r²SCAN's.", "With spin–orbit coupling a gap in r²SCAN+rVV10 is usually too narrow, so it needn't be nearer the real one than the gap without.", "The ground state's values with spin–orbit coupling are our DFT code's without it, plus the changes that VASP finds in r²SCAN, since our DFT code can't add it with our PAW files that hold 4f electrons in the core.", "r²SCAN+rVV10 can choose the wrong magnetic order, or give one to a crystal that really has none."], "caution": "The crystal's structure or ground state is in some doubt; see the notes after the results.", "structure": {"cell": {"a": 7.099, "b": 12.373, "c": 8.053, "beta": 107.38}, "sites": [["Tl", "4g", 0, 0.1668, 0], ["Ho", "4h", 0, 0.3325, 0.5], ["U", "2c", 0, 0, 0.5], ["Se", "4i", 0.2641, 0, 0.296], ["Se", "8j", 0.2348, 0.1666, 0.7041]], "relaxed_in": "r²SCAN+rVV10", "starting_structure": "a calculated one from the Alexandria database"}, "values": {"filled_shells": {"Tl 6s": {"electrons_per_atom": 1.9, "centre_eV": -4.61, "lower_mark_eV": -5.9, "upper_mark_eV": -1.3}, "Tl 6p": {"electrons_per_atom": 0.9, "centre_eV": null, "lower_mark_eV": null, "upper_mark_eV": -1.9}, "Ho 5d": {"electrons_per_atom": 1.8, "centre_eV": null, "lower_mark_eV": null, "upper_mark_eV": -1.6}, "U 6d": {"electrons_per_atom": 2.4, "centre_eV": null, "lower_mark_eV": null, "upper_mark_eV": -1.8}, "U 5f": {"electrons_per_atom": 2.9, "centre_eV": -0.58, "lower_mark_eV": -2.1, "upper_mark_eV": 0.0}, "Se 4p": {"electrons_per_atom": 4.5, "centre_eV": -2.39, "lower_mark_eV": -3.9, "upper_mark_eV": -1.3}}, "shares_within_0.3_eV_of_the_valence_band_top_percent": {"U 5f": 85, "Se 4p": 11, "Ho 5d": 2, "Tl 6p": 1, "the rest": 1}, "shares_within_0.3_eV_of_the_conduction_band_bottom_percent": {"U 5f": 77, "Se 4p": 12, "Ho 5d": 6, "Tl 6p": 2, "the rest": 2}, "shares_of_the_highest_filled_state_percent": {"U 5f": 82, "Se 4p": 14, "Tl 6s": 1, "Ho 5d": 1, "Tl 6p": 1, "the rest": 1}, "shares_of_the_lowest_empty_state_percent": {"U 5f": 77, "Ho 5d": 12, "Se 4p": 7, "Tl 6p": 2, "the rest": 2}}, "ground_state": {"method": "r²SCAN+rVV10", "program": "our DFT code", "energy_above_hull_meV_per_atom": 19, "magnetic_order_without_4f_moments": "antiferromagnetic"}, "notes_on_the_results": {"notes": ["Part of Tl 6p lies far down, among the s bands, which pull its lower mark down to −12.5 eV, and can pull its centre too, which comes out at −4.49 eV, so neither is given as a value.", "Part of Ho 5d lies far down, among the s bands, which pull its lower mark down to −11.6 eV, and can pull its centre too, which comes out at −3.42 eV, so neither is given as a value.", "Part of U 6d lies far down, among the s bands, which pull its lower mark down to −12.6 eV, and can pull its centre too, which comes out at −4.13 eV, so neither is given as a value.", "The remaining notes are on the crystal's structure and ground state.", "In its magnetic order, a distortion strains the crystal by up to 0.3%, which is averaged out in the structure that is given.", "The ground state's band edges weren't searched for again with spin–orbit coupling, so its gap with that may be too wide."]}, "run_times": {"this_property": ["Our DFT code, r²SCAN+rVV10 single point with density of states (22 atoms, 48 k-points, 320-point k-mesh for the density of states, spin-polarised): 10 min on 16 vCPUs (Intel Xeon)."]}}